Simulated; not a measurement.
{"material": "amorphous SiO₂/largely crystalline HfO₂ with an oxide layer of 75% In and 25% Ta", "family": "dipole layers between amorphous silica and largely crystalline hafnia", "design": {"dopant": "Ta", "codopant": "In", "share": 75}, "added_cations_1e14_per_cm2": {"In": 5.44, "Ta": 1.81}, "method": "Learned potentials made this structure. NEP89 quenched the two films, and PET-MAD relaxed them, and then, with every mass set to 25 u, melted the middle of the stack at 5000 K, held it at 3200 K for 4.5 ps, cooled it to 1400 K in 9 ps and then to 100 K, and relaxed it. r²SCAN at 500 eV (PAW, Γ point, dipole correction) then relaxed it for up to 12 steps, towards 0.12 eV/Å. Atoms tagged 0 stayed where the potentials put them, and those tagged 2 moved as one body. The undoped stacks' and crystalline oxides' values were calculated beforehand in the DFT code, with the same PAW files. A threshold shift is the vacuum step of a blank, which is the same stack with a layer of HfO₂, less this stack's.", "check_against_measurements": "This method missed its check: for six elements, differences between mean shifts were 0.32 V off, where 0.25 was allowed and predicting no change gives 0.44. That supports a large change's direction, and not its size. The other quantities are unchecked. No measured shift was compared for In.", "limits": "There is no silicon channel, gate metal or fixed charge, and the layer was put at the interface by hand. The potentials have no explicit long-range electrostatics. PET-MAD's energies favour large dipoles more than r²SCAN's do, so it probably exaggerates differences between layers. The slab's free faces can set its gap. The melt's height is fixed by an assumed volume for each oxide, which the added thickness mostly repeats.", "note": "This is one small glass. Its step scatters from glass to glass by 0.6 to 1.2 V, depending on the layer, so only the mean of many is a prediction. A state's shares are as the DFT code divides it among the atoms, and another division would give other shares.", "zero_of_the_shifts": "The blank only adds HfO₂ to HfO₂, which should shift nothing, yet its vacuum step lies 0.26 ± 0.05 V from that of the stack with no layer, for an unknown cause. So the zero of these shifts is unsure by about that much, and those from the blank were mostly more negative than the measured ones. This layer's mean shift is negative from the blank and positive from the stack with no layer, so the calculation doesn't show which way it moves a threshold.", "threshold_shift_of_all_cells_V": {"mean": -0.159, "standard_error": 0.066, "cells": 127, "mean_from_the_stack_with_no_layer": 0.106}, "r2SCAN": {"vacuum_step_hafnia_less_silica_eV": -1.491, "slab_gap_eV": 3.71, "highest_filled_state_shares": {"Si": 0.02, "O": 0.95, "Hf": 0.02, "In": 0.01, "Ta": 0.0}, "lowest_empty_state_shares": {"Si": 0.03, "O": 0.57, "Hf": 0.06, "In": 0.3, "Ta": 0.03}, "threshold_shift_V": -0.11, "largest_force_left_eV_per_angstrom": 0.072, "dopants": {"In": {"effective_coordination_number": 4.88, "oxygen_bond_angstrom": 2.12, "share_of_its_oxygens_on_Si": 0.35, "share_of_its_oxygens_on_Hf": 0.52}, "Ta": {"effective_coordination_number": 4.71, "oxygen_bond_angstrom": 1.916, "share_of_its_oxygens_on_Si": 0.11, "share_of_its_oxygens_on_Hf": 0.56}}, "Si_O_Si_bridges": 43, "oxygens_on_one_Si": 10, "O_O_bonds": 0}, "structure_from_the_learned_potentials": {"cell_angstrom": [10.5, 10.5, 29.0], "elements": "Si Si Si Si O Si O O O O O O O O Si O Si O O O O Si Si O Si O Si Si O Si O Si O O Si O O Si Si O Si O O O Si O Si O O O O O O O O Si O O O Si O O O O O O Si O O O Si O O O O Hf Hf Hf O O Hf O Hf O Hf O O Hf O O Hf Hf O O Hf Hf O O Hf Hf O O O O Hf O O Hf O Hf O O Hf O O O O O O O Hf O O O O Hf Hf O O O O O Hf Hf O O O O O O O O Hf Hf In O O O O O O O In O In O O Ta In Ta In O O O O In", "tags": "1011010101001010100110011001000000101001000111001101111100101101010111101222222221111221111221211111112211122121212122121112112122111222121222221111111111111111111111", "positions_angstrom": [[5.636, 10.343, 11.461], [0.029, 0.477, 6.145], [5.721, 2.793, 11.877], [1.381, 1.055, 9.795], [0.359, 4.674, 5.506], [10.004, 3.431, 10.6], [9.82, 3.483, 7.528], [4.272, 9.88, 12.354], [0.684, 6.24, 7.716], [6.083, 1.22, 12.115], [0.181, 1.954, 5.494], [3.672, 9.9, 7.797], [1.425, 8.798, 12.02], [10.15, 7.222, 5.517], [4.597, 3.873, 9.437], [7.643, 7.976, 5.595], [10.392, 5.958, 9.132], [6.54, 6.491, 7.393], [8.519, 3.264, 5.225], [5.154, 10.417, 9.925], [3.468, 7.75, 13.109], [5.299, 6.483, 8.405], [2.772, 0.63, 7.196], [6.809, 3.618, 12.66], [8.475, 9.758, 11.471], [7.267, 3.893, 7.447], [9.726, 9.904, 8.666], [2.839, 2.822, 11.519], [4.418, 3.445, 7.896], [9.18, 8.419, 6.022], [9.658, 9.838, 5.346], [4.358, 3.107, 6.326], [4.987, 6.878, 5.314], [2.139, 1.494, 8.424], [6.512, 7.092, 15.889], [1.559, 10.446, 6.354], [6.875, 9.347, 11.696], [0.732, 6.16, 6.086], [6.57, 6.749, 5.805], [5.289, 8.019, 8.909], [3.713, 6.039, 5.977], [9.44, 8.628, 7.641], [3.912, 6.239, 7.581], [5.636, 2.945, 10.256], [4.31, 9.26, 9.156], [4.192, 2.965, 12.447], [8.556, 4.02, 8.402], [9.779, 0.637, 7.59], [7.663, 0.69, 17.216], [0.145, 7.1, 10.292], [2.232, 6.563, 5.584], [0.21, 2.03, 10.259], [5.273, 5.366, 9.55], [9.323, 8.479, 12.042], [8.554, 3.264, 9.814], [0.207, 7.676, 11.84], [7.074, 5.351, 5.154], [8.817, 5.601, 8.725], [0.386, 4.605, 9.893], [9.993, 3.36, 5.917], [3.173, 3.751, 10.201], [2.541, 1.266, 10.956], [3.708, 4.437, 5.629], [0.683, 10.094, 9.465], [3.584, 1.677, 6.237], [5.349, 5.974, 15.51], [7.146, 3.866, 5.823], [1.643, 3.284, 12.405], [3.269, 8.664, 10.283], [8.616, 9.846, 9.824], [3.042, 8.742, 11.879], [5.812, 2.971, 5.592], [7.633, 1.361, 14.845], [0.657, 6.654, 23.793], [7.66, 6.653, 23.786], [4.16, 0.035, 22.315], [5.909, 2.699, 23.416], [7.659, 0.037, 22.317], [5.909, 4.17, 22.023], [9.411, 6.698, 21.83], [9.408, 2.699, 23.422], [5.379, 2.312, 17.839], [9.692, 6.581, 16.334], [2.316, 10.258, 18.164], [9.209, 1.811, 16.181], [5.91, 6.697, 21.83], [9.41, 4.17, 22.032], [4.032, 4.026, 18.63], [0.484, 5.114, 15.837], [0.62, 7.981, 15.956], [5.903, 6.724, 19.565], [7.66, 5.284, 22.313], [7.655, 3.847, 23.843], [4.183, 5.476, 20.205], [0.66, 5.286, 22.318], [7.642, 9.384, 18.358], [4.131, 0.163, 20.256], [4.119, 7.774, 19.146], [2.524, 1.256, 19.695], [0.541, 9.417, 17.519], [7.547, 2.653, 19.68], [5.0, 0.202, 15.829], [2.406, 1.45, 21.833], [2.408, 9.423, 22.032], [9.466, 6.848, 19.681], [7.612, 0.193, 20.156], [0.812, 7.958, 19.206], [0.657, 0.037, 22.319], [5.911, 1.447, 21.833], [7.753, 4.118, 18.397], [2.405, 6.701, 21.835], [3.585, 4.02, 16.598], [4.159, 5.285, 22.314], [7.784, 5.496, 20.107], [4.161, 6.652, 23.788], [2.443, 5.49, 18.268], [9.408, 9.421, 22.027], [4.16, 3.844, 23.841], [9.197, 7.989, 17.723], [5.91, 9.419, 22.026], [5.792, 1.319, 19.666], [0.666, 0.75, 20.248], [9.758, 2.713, 18.131], [0.659, 1.404, 23.793], [4.216, 2.646, 20.041], [9.287, 1.38, 19.711], [2.409, 2.699, 23.419], [6.377, 7.66, 17.452], [7.658, 9.095, 23.843], [0.656, 9.097, 23.844], [0.579, 5.583, 20.223], [5.756, 10.104, 18.484], [2.371, 6.788, 19.73], [2.408, 7.949, 23.42], [4.16, 9.094, 23.842], [0.659, 3.847, 23.846], [7.595, 7.962, 19.823], [7.659, 1.404, 23.792], [9.877, 2.87, 14.643], [4.158, 1.402, 23.787], [2.409, 4.171, 22.029], [9.408, 1.45, 21.836], [5.91, 7.947, 23.416], [9.408, 7.948, 23.416], [8.398, 2.353, 13.106], [0.047, 0.368, 16.303], [5.316, 2.895, 14.94], [2.752, 5.171, 14.23], [9.622, 3.802, 12.118], [7.914, 6.316, 15.645], [8.899, 0.612, 12.163], [6.462, 8.308, 14.86], [0.826, 4.218, 17.813], [2.188, 2.866, 18.561], [0.556, 4.365, 13.697], [5.909, 5.047, 18.35], [9.541, 10.201, 18.666], [6.192, 1.651, 16.137], [2.069, 7.164, 14.632], [4.315, 4.491, 15.049], [4.704, 9.145, 14.402], [7.593, 3.247, 16.642], [0.512, 6.599, 13.077], [9.45, 5.44, 18.073], [3.392, 8.369, 15.834], [4.111, 9.264, 17.598]]}, "structure_after_r2SCAN": {"cell_angstrom": [10.5, 10.5, 29.0], "elements": "Si Si Si Si O Si O O O O O O O O Si O Si O O O O Si Si O Si O Si Si O Si O Si O O Si O O Si Si O Si O O O Si O Si O O O O O O O O Si O O O Si O O O O O O Si O O O Si O O O O Hf Hf Hf O O Hf O Hf O Hf O O Hf O O Hf Hf O O Hf Hf O O Hf Hf O O O O Hf O O Hf O Hf O O Hf O O O O O O O Hf O O O O Hf Hf O O O O O Hf Hf O O O O O O O O Hf Hf In O O O O O O O In O In O O Ta In Ta In O O O O In", "tags": "1011010101001010100110011001000000101001000111001101111100101101010111101222222221111221111221211111112211122121212122121112112122111222121222221111111111111111111111", "positions_angstrom": [[5.514, 10.266, 11.454], [0.029, 0.477, 6.145], [5.594, 2.742, 11.896], [1.356, 1.044, 9.772], [0.359, 4.674, 5.506], [9.964, 3.395, 10.624], [9.82, 3.483, 7.528], [4.17, 9.671, 12.281], [0.684, 6.24, 7.716], [5.84, 1.16, 12.141], [0.181, 1.954, 5.494], [3.672, 9.9, 7.797], [1.368, 8.723, 11.998], [10.15, 7.222, 5.517], [4.58, 3.887, 9.423], [7.643, 7.976, 5.595], [10.382, 5.945, 9.123], [6.54, 6.491, 7.393], [8.519, 3.264, 5.225], [5.066, 10.388, 9.921], [3.402, 7.414, 12.81], [5.299, 6.483, 8.405], [2.772, 0.63, 7.196], [6.671, 3.54, 12.717], [8.392, 9.706, 11.398], [7.267, 3.893, 7.447], [9.726, 9.904, 8.666], [2.752, 2.836, 11.419], [4.418, 3.445, 7.896], [9.18, 8.419, 6.022], [9.658, 9.838, 5.346], [4.358, 3.107, 6.326], [4.987, 6.878, 5.314], [2.139, 1.494, 8.424], [6.348, 6.528, 15.601], [1.559, 10.446, 6.354], [6.793, 9.32, 11.664], [0.732, 6.16, 6.086], [6.57, 6.749, 5.805], [5.296, 8.008, 8.933], [3.713, 6.039, 5.977], [9.44, 8.628, 7.641], [3.912, 6.239, 7.581], [5.538, 2.913, 10.289], [4.271, 9.22, 9.128], [4.053, 3.063, 12.465], [8.556, 4.02, 8.402], [9.779, 0.637, 7.59], [7.494, 0.207, 17.049], [0.113, 7.127, 10.226], [2.232, 6.563, 5.584], [0.165, 2.008, 10.193], [5.284, 5.356, 9.547], [9.241, 8.448, 11.99], [8.523, 3.259, 9.808], [0.116, 7.633, 11.79], [7.074, 5.351, 5.154], [8.817, 5.601, 8.725], [0.329, 4.605, 9.944], [9.993, 3.36, 5.917], [3.137, 3.798, 10.159], [2.543, 1.265, 10.911], [3.708, 4.437, 5.629], [0.67, 10.077, 9.472], [3.584, 1.677, 6.237], [5.167, 5.468, 15.144], [7.146, 3.866, 5.823], [1.468, 3.221, 12.196], [3.155, 8.59, 10.149], [8.563, 9.803, 9.765], [2.959, 8.56, 11.744], [5.812, 2.971, 5.592], [7.492, 0.875, 14.626], [0.388, 6.075, 23.483], [7.391, 6.075, 23.476], [3.891, -0.544, 22.006], [5.64, 2.121, 23.106], [7.39, -0.542, 22.007], [5.64, 3.591, 21.713], [9.142, 6.12, 21.52], [9.139, 2.12, 23.113], [5.161, 1.795, 17.56], [9.485, 6.09, 16.065], [2.077, 9.707, 17.895], [9.03, 1.285, 15.991], [5.641, 6.119, 21.52], [9.141, 3.592, 21.722], [3.787, 3.47, 18.28], [0.255, 4.611, 15.737], [0.472, 7.477, 15.797], [5.65, 6.154, 19.268], [7.391, 4.706, 22.003], [7.386, 3.268, 23.533], [3.926, 4.913, 19.898], [0.391, 4.708, 22.009], [7.387, 8.836, 18.067], [3.866, -0.39, 19.944], [3.871, 7.229, 18.857], [2.269, 0.726, 19.391], [0.294, 8.874, 17.321], [7.274, 2.099, 19.414], [4.864, -0.313, 15.576], [2.137, 0.872, 21.524], [2.139, 8.844, 21.722], [9.18, 6.323, 19.394], [7.324, -0.376, 19.876], [0.544, 7.371, 18.981], [0.388, -0.542, 22.009], [5.642, 0.868, 21.523], [7.493, 3.572, 18.138], [2.136, 6.122, 21.525], [3.451, 3.53, 16.231], [3.89, 4.707, 22.004], [7.504, 4.938, 19.829], [3.892, 6.073, 23.479], [2.236, 4.958, 17.959], [9.139, 8.843, 21.717], [3.891, 3.266, 23.532], [8.939, 7.454, 17.443], [5.641, 8.84, 21.716], [5.538, 0.776, 19.37], [0.408, 0.232, 19.927], [9.503, 2.201, 17.934], [0.39, 0.826, 23.484], [3.954, 2.102, 19.725], [8.999, 0.807, 19.421], [2.14, 2.12, 23.109], [6.157, 7.074, 17.164], [7.389, 8.517, 23.534], [0.387, 8.518, 23.534], [0.323, 4.931, 19.869], [5.515, 9.564, 18.184], [2.16, 6.234, 19.431], [2.139, 7.371, 23.11], [3.891, 8.515, 23.533], [0.39, 3.268, 23.536], [7.338, 7.402, 19.536], [7.39, 0.826, 23.483], [9.789, 2.391, 14.53], [3.889, 0.824, 23.478], [2.14, 3.593, 21.72], [9.14, 0.871, 21.526], [5.64, 7.369, 23.106], [9.139, 7.37, 23.106], [8.23, 2.205, 13.072], [-0.185, -0.182, 16.108], [5.13, 2.361, 14.699], [2.505, 4.842, 14.079], [9.483, 3.692, 12.141], [7.732, 5.726, 15.357], [8.811, 0.586, 12.023], [6.396, 7.787, 14.617], [0.526, 3.75, 17.78], [1.952, 2.317, 18.213], [0.43, 3.988, 13.717], [5.662, 4.505, 18.05], [9.279, 9.575, 18.486], [6.005, 1.169, 15.87], [1.939, 6.854, 14.368], [4.127, 4.008, 14.655], [4.663, 8.654, 14.174], [7.387, 2.745, 16.368], [0.358, 6.5, 12.959], [9.142, 4.941, 17.806], [3.306, 7.874, 15.556], [3.87, 8.742, 17.344]]}, "run_times": ["melt and quench of 2 cells with the learned potential PET-MAD, 64 runs (166 atoms): 2,047 to 6,101 s each on 4 vCPUs (AMD EPYC, Intel Xeon).", "r²SCAN relaxation, 128 runs (166 atoms): 127 to 1,337 s each on 16 vCPUs (AMD EPYC, Intel Xeon).", "HSE06 single point, 4 runs (166 atoms): 655 to 1,292 s each on 16 vCPUs (AMD EPYC, Intel Xeon)."]}